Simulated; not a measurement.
{"formula": "Ni2Ge", "space_group": "Pnma", "property": "Bader charges", "method": {"name": "r²SCAN, with Bader's analysis of the density", "program": "our DFT code", "known_error": "In our tests on over 100 crystals, our DFT code's and VASP's mean charges of an element differed by 0.01 e in the median, and by about 0.3 e at most, in perchlorates, where our DFT code's match a calculation with all the electrons."}, "notes": ["Sites are numbered by element in the order of the structure's list, and are given only where an element's atoms differ by 0.05 e or more.", "A Bader charge is not an oxidation state: in a salt it's usually smaller, and in an alloy it also counts how the atoms share the space.", "Our own script averages the atoms' charges, and gives any maximum of the density on a bond between two like atoms of a non-metal or metalloid to those atoms.", "Electrons between the atoms, as in an electride, count as an atom's unless the density has a maximum there."], "values": {"mean_charges_e": {"Ni": -0.07, "Ge": 0.14}, "charges_of_unlike_sites_e": {"Ni1": -0.02, "Ni2": -0.11}, "mean_basin_volumes_Å3": {"Ni": 11.0, "Ge": 12.7}}, "structure": {"cell": {"a": 5.092, "b": 3.789, "c": 7.189}, "sites": [["Ni", "4c", 0.0438, 0.25, 0.2073], ["Ni", "4c", 0.1712, 0.25, 0.5606], ["Ge", "4c", 0.2123, 0.25, 0.8867]], "relaxed_in": "r²SCAN", "starting_structure": "a calculated one from the Materials Project"}, "ground_state": {"method": "r²SCAN", "program": "our DFT code", "energy_above_hull_meV_per_atom": 3, "magnetic_order": "none"}, "run_times": {"this_property": ["Our DFT code, r²SCAN single point with Bader charges (12 atoms, 630 k-points): 90 s on 4 vCPUs (Intel Xeon)."]}}